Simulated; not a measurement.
{"material": "amorphous Zr₈₀Hf₂₀ oxide", "family": "amorphous high-κ oxides", "design": {"base": "Zr", "second": "Hf", "second_percent": 20, "third": null, "third_percent": 0, "fourth": null, "fourth_percent": 0, "nitrogen": 0}, "nominal_atomic_percent": {"Hf": 6.67, "O": 66.67, "Zr": 26.67}, "method": "One cell of this glass, which learned potentials quenched from the melt and DFT then relaxed. One cell's values scatter about the glass's. Springs kept the hot anions from pairing. So fast a quench leaves more disorder than a real glass has, and the composition may really crystallise or unmix. VASP then calculated the cells in r²SCAN+rVV10 at one k-point, without spin. A cell counts as relaxed if no force is over 0.15 eV/Å. A learned potential proposes how the ions follow a strain or a field, and directions in which it slides are pinned. That can leave one cell's modulus a fifth too high. The moduli are Voigt's averages, an upper bound. Neighbours are counted within 1.32 times the cation's usual distance to its three nearest anions, and their means are over the cations. The mean bond length averages each kind of bond's median. The formation energy is from the elements' crystals and molecules, whose runs had their own cutoff and k-meshes, with no correction. The electrons' responses are plain r²SCAN's. The spectrum is of independent electrons on a finer mesh, with the empty bands raised by HSE06's shift. Tauc's line is fitted where α is 30,000 to 200,000 per cm, and no gap is given where it ends well below the cells' lowest transitions. The index is at 633 nm, from ε∞ in a finite field, with that spectrum's dispersion.", "check_against_measurements": {"summary": "Against measurements on dense films and bulk glasses of oxides and oxynitrides, this method's mean error, and its root-mean-square error in a change, were: density 1% low and 5% (45 cases); Young's modulus 18% low and 21% (29 cases); index 1% high and 3% (34 cases); dielectric constant κ 3% low and 37% (76 cases); Tauc gap 13% low and 23% (31 cases, and 1 with no value). Over amorphous materials of all sorts, they were 1% high and 2% for 50 bond lengths, and 1% high and 13% for 53 coordination numbers. No formation energy or thermal conductivity was compared.", "properties": {"density": {"bar": "met", "least_change_taken_as_resolved": "12%"}, "Young's modulus": {"bar": "missed, with an error in a change of 21% (23% among films), against a bar of 11% and 64% for predicting no change", "least_change_taken_as_resolved": "26%"}, "refractive index": {"bar": "missed, with an error in a change of 4.1% among films, against a bar of 3.5% and 19% for predicting no change", "least_change_taken_as_resolved": "7%"}, "dielectric constant κ": {"bar": "missed, with an error in a change of 37% (45% among films), against a bar of 15% and 90% for predicting no change", "least_change_taken_as_resolved": "57%"}, "Tauc gap": {"bar": "missed, with an error in a change of 23%, against a bar of 9% and 39% for predicting no change", "least_change_taken_as_resolved": "26%"}, "mean bond length": {"bar": "missed, with an error in a change of 2.7% among films, against a bar of 2% and 22% for predicting no change", "least_change_taken_as_resolved": "4%"}, "mean coordination number": {"bar": "missed, with an error in a change of 13% (15% among films), against a bar of 10% and 69% for predicting no change", "least_change_taken_as_resolved": "17%"}}}, "known_limit": "In the comparison with measurements, five of nine films with much La or Zr had a calculated κ of 1.6 to 1.8 times the measured one, though two of LaLuO₃ had a third too little. So a rise in κ that comes from adding either may not be real.", "atoms_in_the_cell": {"Hf": 6, "O": 66, "Zr": 27}, "density_g_per_cm3": 6.372, "youngs_modulus_gpa": 153.082, "mean_coordination": 6.636, "mean_bond_length_angstrom": 2.134, "formation_energy_ev_per_atom": -3.705, "static_dielectric_constant": 25.179, "refractive_index": 2.197, "tauc_gap_ev": 5.25, "bulk_modulus_gpa": 120.148, "shear_modulus_gpa": 59.442, "electronic_dielectric_constant": 4.665, "hse06_gap_between_levels_at_gamma_ev": 5.236, "failures": [], "structure_from_the_learned_potential": {"cubic_cell_side_angstrom": 10.645, "positions_angstrom": {"Hf": [[10.644, 4.118, 7.062], [3.49, 2.113, 10.547], [3.758, 4.892, 8.176], [1.311, 2.691, 4.395], [9.6, 1.42, 2.248], [8.961, 4.18, 3.706]], "O": [[9.673, 5.888, 7.488], [0.03, 3.211, 2.682], [7.308, 5.293, 3.775], [0.36, 0.994, 3.842], [7.637, 2.918, 4.839], [1.706, 7.686, 6.076], [4.898, 8.282, 9.145], [4.246, 6.628, 1.494], [7.267, 7.662, 6.966], [1.617, 2.633, 6.449], [6.9, 2.135, 10.211], [5.242, 1.404, 1.319], [0.031, 2.763, 8.486], [3.477, 9.728, 3.25], [2.879, 2.851, 3.15], [8.407, 3.632, 7.692], [5.354, 3.197, 3.183], [2.867, 8.85, 0.53], [8.974, 4.462, 10.217], [10.552, 10.406, 1.504], [9.842, 8.65, 6.715], [6.86, 5.382, 6.185], [0.745, 7.796, 1.554], [8.629, 8.288, 1.223], [3.597, 9.699, 7.17], [9.272, 0.507, 8.84], [8.131, 2.916, 2.271], [3.921, 4.066, 6.181], [10.18, 3.484, 5.241], [3.127, 0.983, 4.998], [8.827, 0.397, 6.294], [8.869, 8.537, 4.154], [1.832, 3.137, 10.56], [4.595, 5.599, 4.111], [8.026, 0.2, 1.184], [1.993, 7.817, 8.946], [9.942, 2.144, 0.364], [1.738, 4.904, 4.322], [3.548, 5.833, 9.884], [8.546, 0.342, 3.727], [0.885, 10.176, 9.532], [6.561, 5.238, 0.976], [9.785, 8.103, 9.385], [5.747, 5.113, 8.808], [9.725, 6.038, 4.528], [1.012, 10.465, 6.306], [4.026, 2.965, 8.655], [9.781, 5.546, 1.977], [2.524, 1.03, 8.451], [2.652, 7.089, 3.495], [1.693, 5.346, 7.338], [6.499, 7.878, 3.753], [7.49, 6.762, 9.668], [0.998, 9.059, 3.914], [1.765, 5.311, 1.676], [4.299, 3.744, 0.852], [4.452, 0.319, 9.806], [4.274, 6.505, 7.058], [5.968, 0.203, 3.776], [5.808, 9.106, 1.519], [2.718, 0.83, 1.467], [6.441, 10.098, 6.71], [0.429, 5.907, 10.16], [7.476, 9.636, 9.516], [5.487, 2.106, 5.997], [4.237, 8.162, 5.19]], "Zr": [[3.003, 6.17, 5.448], [9.521, 9.796, 10.475], [5.533, 6.441, 10.401], [6.171, 10.569, 0.089], [5.86, 4.028, 5.015], [2.616, 9.507, 5.272], [5.188, 8.358, 7.145], [0.65, 6.536, 3.178], [2.972, 9.661, 9.194], [7.588, 9.37, 2.7], [4.596, 7.928, 3.05], [0.472, 7.332, 7.724], [3.581, 2.005, 6.834], [3.562, 4.704, 2.544], [9.16, 6.58, 0.19], [8.691, 2.57, 9.407], [0.575, 0.861, 7.999], [8.193, 9.508, 7.6], [6.383, 3.281, 1.291], [1.733, 9.711, 1.991], [7.862, 6.866, 4.942], [4.188, 1.159, 3.055], [7.062, 0.993, 5.28], [0.255, 4.02, 0.651], [2.131, 6.91, 0.209], [10.081, 10.02, 4.939], [7.628, 5.489, 8.023]]}}, "structure_relaxed_by_dft": {"cubic_cell_side_angstrom": 10.615, "positions_angstrom": {"Hf": [[0.001, 4.087, 7.04], [3.493, 2.116, 10.519], [3.742, 4.867, 8.158], [1.327, 2.67, 4.379], [9.576, 1.414, 2.246], [8.949, 4.171, 3.696]], "O": [[9.632, 5.856, 7.44], [0.04, 3.194, 2.676], [7.299, 5.293, 3.784], [0.385, 0.967, 3.817], [7.621, 2.91, 4.824], [1.708, 7.666, 6.06], [4.881, 8.26, 9.117], [4.232, 6.606, 1.492], [7.232, 7.636, 6.954], [1.592, 2.603, 6.454], [6.86, 2.131, 10.176], [5.214, 1.42, 1.311], [0.037, 2.769, 8.499], [3.461, 9.706, 3.248], [2.868, 2.84, 3.103], [8.385, 3.583, 7.65], [5.345, 3.206, 3.175], [2.865, 8.821, 0.53], [8.91, 4.459, 10.157], [10.515, 10.377, 1.5], [9.796, 8.587, 6.65], [6.842, 5.352, 6.187], [0.711, 7.787, 1.529], [8.59, 8.27, 1.21], [3.609, 9.716, 7.14], [9.239, 0.509, 8.807], [8.112, 2.911, 2.267], [3.897, 4.036, 6.165], [10.157, 3.45, 5.22], [3.088, 1.01, 4.968], [8.828, 0.395, 6.285], [8.879, 8.479, 4.088], [1.839, 3.159, 10.526], [4.588, 5.594, 4.102], [8.0, 0.212, 1.19], [1.985, 7.801, 8.913], [9.906, 2.145, 0.364], [1.739, 4.88, 4.306], [3.526, 5.822, 9.855], [8.531, 0.328, 3.724], [0.869, 10.153, 9.525], [6.574, 5.254, 0.984], [9.74, 8.081, 9.321], [5.721, 5.095, 8.788], [9.723, 6.007, 4.537], [1.01, 10.419, 6.294], [4.031, 2.942, 8.631], [9.741, 5.527, 1.977], [2.505, 1.031, 8.456], [2.648, 7.077, 3.482], [1.682, 5.329, 7.323], [6.486, 7.87, 3.78], [7.457, 6.763, 9.633], [0.989, 8.999, 3.897], [1.751, 5.313, 1.676], [4.301, 3.759, 0.832], [4.438, 0.32, 9.782], [4.256, 6.479, 7.048], [5.953, 0.217, 3.768], [5.784, 9.069, 1.516], [2.703, 0.826, 1.445], [6.442, 10.065, 6.697], [0.41, 5.889, 10.116], [7.453, 9.608, 9.494], [5.479, 2.089, 5.997], [4.229, 8.14, 5.181]], "Zr": [[2.991, 6.14, 5.438], [9.49, 9.764, 10.443], [5.508, 6.443, 10.371], [6.157, 10.548, 0.089], [5.841, 4.023, 5.009], [2.61, 9.479, 5.263], [5.178, 8.331, 7.11], [0.643, 6.558, 3.185], [2.957, 9.639, 9.172], [7.57, 9.337, 2.693], [4.597, 7.906, 3.044], [0.461, 7.293, 7.697], [3.582, 1.975, 6.823], [3.549, 4.702, 2.53], [9.114, 6.555, 0.199], [8.653, 2.546, 9.368], [0.566, 0.873, 7.97], [8.183, 9.471, 7.588], [6.375, 3.294, 1.287], [1.721, 9.688, 1.98], [7.861, 6.851, 4.952], [4.179, 1.157, 3.048], [7.061, 0.997, 5.276], [0.25, 4.012, 0.641], [2.114, 6.89, 0.204], [10.055, 9.97, 4.915], [7.612, 5.452, 8.022]]}}, "run_times": ["melt and quench on the learned potential PET-MAD-S 1.6, 6 runs (99 to 102 atoms): 3,690 to 4,218 s each on 4 vCPUs (Intel Xeon).", "r²SCAN+rVV10 relaxation in VASP, 6 runs (99 to 102 atoms): 274 to 794 s each on 16 vCPUs (AMD EPYC, Intel Xeon).", "r²SCAN response to a field in VASP, 4 runs (99 to 102 atoms): 1,577 to 2,587 s each on 16 vCPUs (AMD EPYC, Intel Xeon).", "r²SCAN+rVV10 force constants in VASP, 4 runs (99 to 102 atoms): 480 to 812 s each on 16 vCPUs (AMD EPYC, Intel Xeon).", "r²SCAN+rVV10 elastic constants in VASP, 6 runs (99 to 102 atoms): 748 to 1,606 s each on 16 vCPUs (AMD EPYC, Intel Xeon).", "HSE06 levels in VASP, 4 runs (99 to 102 atoms): 163 to 240 s each on 16 vCPUs (AMD EPYC, Intel Xeon).", "r²SCAN optical spectrum in VASP, 4 runs (99 to 102 atoms): 651 to 999 s each on 16 vCPUs (Intel Xeon)."]}